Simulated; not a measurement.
{"formula": "LaAgO3", "space_group": "R-3c", "property": "magnetic ground state among collinear orders", "method": {"name": "r²SCAN", "program": "dft", "known_error": "On oxides and halides that come out as metals without a U in our tests, it told rightly whether a magnet has a net moment or is an antiferromagnet in 25 of 44, and gave moments to 32 of 38 that have no magnetic order. Its competing phases and elements may have used any of our builds. Put on one zero, their energies agreed within 0.13 meV per atom in nine of ten, but about one magnetic run in fifty ended in another state."}, "notes": ["The moments are spins alone, and a site's is that within a sphere whose radius is about 0.4 of its atom's shortest bond.", "Without a U, r²SCAN can turn an insulating oxide or halide with moments into a metal.", "r²SCAN can give a metal moments that are too large, or that the real one lacks, and can choose the wrong order."], "caution": "Some of these results are doubtful; see the notes after them.", "values": {"magnetic_order": "antiferromagnetic", "kind_of_order_is_decided_in_this_method": false, "net_moment_μB_per_formula_unit": 0.0, "site_moments_μB": {"Ag": [0.14, -0.14]}, "list_of_orders": [{"order": "the ground state's order (spins opposed in all of the Ag–Ag pairs at 4.07 Å)", "energy_meV_per_magnetic_atom": -3.8}, {"order": "no moments", "energy_meV_per_magnetic_atom": 0}]}, "structure": {"cell": {"a": 5.878, "c": 13.51}, "sites": [["Ag", "6b", 0, 0, 0], ["La", "6a", 0, 0, 0.25], ["O", "18e", 0.4049, 0, 0.25]], "relaxed_in": "r²SCAN", "starting_structure": "a calculated one from the Materials Project"}, "ground_state": {"method": "r²SCAN", "program": "dft", "energy_above_hull_meV_per_atom": 121}, "notes_on_the_results": {"notes": ["By their coarse meshes of k-points, the list's energies can be several meV off.", "The crystal's relaxation began in space group R3c with 10 atoms in the primitive cell, and ended within 0.03 Å of the higher symmetry of space group R-3c.", "The crystal lies 121 meV per atom above another structure of this formula, one built by analogy with a form of LaAuO₃, in space group Pbcm.", "The magnetic order is undecided, since the lowest states are too close to rank with confidence. The values are for one of them. Spins are opposed in all of the Ag–Ag pairs at 4.07 Å and in none at 5.64 Å. The spins form alternating (101) layers, 2.4 Å apart. The pairs that O bridges at over 140° are Ag–O–Ag at 4.07 Å (149°), all opposed.", "This is the lowest state found from seven collinear starts. The list's distances and energies, per Ag, are from rougher runs with fewer k-points, on the structure relaxed from parallel spins. With the two compared states relaxed and with the full k-points, this state lies 0.4 meV per Ag below the state without moments."]}}